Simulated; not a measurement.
{"formula": "YNi5", "space_group": "P6/mmm", "property": "phonon spectrum", "method": {"name": "harmonic phonons by finite displacements in r²SCAN", "program": "The DFT code for the forces and phonopy 4.13 for the interpolation, with our own scripts for the force constants and sums", "known_error": "In our tests on crystals that r²SCAN makes magnetic metals, the highest optical frequency at Γ, without any longitudinal shift, was typically 4% from the measured one and at worst 19% (12 crystals), but it gave a stable ferromagnet (hcp Co) a large imaginary mode in two programs."}, "notes": ["The force constants are from frozen waves at 4 distinct wavevectors, on a superlattice that is at least 7 Å across.", "The electrons are smeared by 0.15 eV, which weakens any anomaly that comes from the Fermi surface.", "On a superlattice under 10 Å across the displacements may be off by 5% or more, since it has few of the long waves on which they rest.", "The sums over the modes are given whether or not the crystal survives to each temperature, and leave out anharmonicity, thermal expansion, the electrons' part and the spins' part.", "The k-points can move a metal's low modes far: in our tests a denser mesh raised one by half in one metal, and made a large imaginary one real in another.", "The spectrum is that of this magnetic state, and weak moments that the real metal lacks could hide an instability.", "An instability that the Fermi surface causes between the calculated wavevectors could be missed, as could a weak one to a uniform strain.", "The Debye temperature is that of a Debye spectrum with the same mean frequency, and can lie far from the usual one, which rests on the sound waves.", "The dispersion's lines are in the reciprocal axes of the conventional cell, and run from Γ up to the wave that doubles the primitive cell. A point with * is interpolated, which is least sure for the lowest branches, and can make a real mode imaginary. On a superlattice under 10 Å across, a low mode with * can be off by half or more, as one was in our test of HfVGe.", "The remaining notes are on the crystal's structure and ground state.", "r²SCAN can give a metal moments that are too large, or that the real one lacks, and can choose the wrong order."], "values": {"has_imaginary_modes": false, "highest_frequency_cm-1": 346, "optical_frequencies_at_gamma_cm-1": [92, 127, 147, 147, 168, 168, 190, 190, 216, 216, 252, 254, 254, 310, 317], "frequencies_at_zone_boundary_cm-1": {"L": [66, 114, 119, 132, 143, 155, 163, 166, 168, 183, 214, 216, 224, 248, 252, 260, 293, 322], "M": [85, 95, 98, 116, 132, 154, 154, 163, 167, 174, 180, 205, 218, 241, 266, 280, 294, 297], "A": [110, 110, 112, 112, 115, 115, 128, 131, 207, 215, 215, 227, 240, 240, 253, 253, 262, 346]}, "dispersion_cm-1": {"(ζ, 0, 0)": {"ζ = 0": [0, 0, 0, 92, 127, 147, 147, 168, 168, 190, 190, 216, 216, 252, 254, 254, 310, 317], "ζ = 1/8*": [29, 31, 56, 94, 128, 143, 145, 169, 169, 190, 191, 209, 216, 252, 254, 257, 309, 315], "ζ = 1/4*": [56, 59, 99, 105, 125, 140, 141, 168, 170, 192, 194, 196, 217, 249, 256, 266, 305, 309], "ζ = 3/8*": [78, 79, 109, 112, 133, 145, 148, 162, 168, 176, 189, 202, 218, 244, 261, 276, 300, 300], "ζ = 1/2": [85, 95, 98, 116, 132, 154, 154, 163, 167, 174, 180, 205, 218, 241, 266, 280, 294, 297]}, "(ζ, ζ, 0)": {"ζ = 0": [0, 0, 0, 92, 127, 147, 147, 168, 168, 190, 190, 216, 216, 252, 254, 254, 310, 317], "ζ = 1/6*": [66, 67, 102, 116, 128, 132, 144, 166, 170, 188, 194, 196, 217, 246, 258, 270, 304, 306], "ζ = 1/4*": [84, 93, 119, 120, 128, 140, 157, 160, 165, 169, 194, 198, 219, 239, 268, 280, 294, 297], "ζ = 1/3*": [87, 110, 110, 130, 142, 142, 146, 146, 162, 183, 193, 193, 219, 235, 281, 281, 289, 289], "ζ = 1/2": [85, 95, 98, 116, 132, 154, 154, 163, 167, 174, 180, 205, 218, 241, 266, 280, 294, 297]}, "(0, 0, ζ)": {"ζ = 0": [0, 0, 0, 92, 127, 147, 147, 168, 168, 190, 190, 216, 216, 252, 254, 254, 310, 317], "ζ = 1/8*": [34, 34, 65, 104, 128, 145, 145, 156, 156, 193, 193, 225, 225, 244, 253, 253, 307, 323], "ζ = 1/4*": [65, 65, 104, 129, 135, 135, 139, 139, 146, 200, 200, 227, 239, 239, 249, 249, 297, 334], "ζ = 3/8*": [92, 92, 117, 117, 122, 129, 129, 131, 197, 210, 210, 212, 243, 243, 250, 250, 280, 343], "ζ = 1/2": [110, 110, 112, 112, 115, 115, 128, 131, 207, 215, 215, 227, 240, 240, 253, 253, 262, 346]}}, "density_of_states": {"bin_width_cm-1": 20, "percent_of_modes": [0, 0, 1, 2, 7, 9, 11, 11, 12, 7, 8, 7, 13, 3, 4, 4, 2, 0]}, "mean_frequency_cm-1": 187, "mean_frequency_by_element_cm-1": {"Y": 136, "Ni": 197}, "debye_temperature_of_the_mean_frequency_K": 358, "widest_gap_cm-1": 0, "zero_point_energy_meV_per_atom": 34.7, "vibrational_free_energy_meV_per_atom": {"50 K": 34, "100 K": 32, "200 K": 16, "298 K": -11, "600 K": -135, "1000 K": -358}, "vibrational_entropy_J_per_K_mol_atoms": {"50 K": 2.1, "100 K": 8.8, "200 K": 21.4, "298 K": 30.3, "600 K": 47.1, "1000 K": 59.7}, "isochoric_heat_capacity_J_per_K_mol_atoms": {"50 K": 5.4, "100 K": 14.4, "200 K": 21.3, "298 K": 23.2, "600 K": 24.5, "1000 K": 24.8}, "isochoric_specific_heat_at_298_K_J_per_g_K": 0.363, "mean_on_site_force_constant_N_per_m": {"Y": 108, "Ni": 150}, "rms_displacement_along_one_axis_at_298_K_Å": {"Y": 0.08, "Ni": 0.073}, "rms_displacement_along_one_axis_at_0_K_Å": {"Y": 0.04, "Ni": 0.041}, "rms_displacement_by_axis_at_298_K_Å": {"Y": {"c": 0.093, "perpendicular to c": 0.074}, "Ni": {"c": 0.064, "perpendicular to c": 0.078}}}, "measured": ["Measured: Debye temperature 449.8 K (Haucke compound, polycrystal, calorimetric, low-temperature calorimetry)."], "structure": {"cell": {"a": 4.842, "c": 3.913}, "sites": [["Y", "1a", 0, 0, 0], ["Ni", "2c", "1/3", "2/3", 0], ["Ni", "3g", 0.5, 0, 0.5]], "relaxed_in": "r²SCAN", "starting_structure": "a measured one from the Crystallography Open Database"}, "ground_state": {"method": "r²SCAN", "program": "dft", "energy_above_hull_meV_per_atom": 0, "magnetic_order": "ferromagnetic"}, "notes_on_the_results": {"notes": ["The zone's boundary is listed only where a wave doubles the cell. The softest mode there has 72% of its kinetic energy on Ni and 28% on Y, and moves the atoms mostly perpendicular to c. Ni moves furthest.", "The spectrum has no gap wider than 6 cm⁻¹.", "The forces are those of its calculated ferromagnetic order at 0 K."]}, "run_times": {"this_property": ["r²SCAN single point (6 atoms, 1,400 k-points, spin-polarised): 32 s on 4 vCPUs (Intel Xeon).", "r²SCAN single point, 15 runs (spin-polarised): from 61 s (6 atoms, 1,400 k-points) to 4.8 min (12 atoms, 700 k-points) on 16 vCPUs (Intel Xeon), summing to 33 min.", "phonopy, phonon spectrum and thermal properties from given force constants (6 atoms): 2 s on 4 vCPUs (AMD EPYC).", "phonopy, phonon density of states from given force constants (6 atoms): 2 s on 4 vCPUs (AMD EPYC).", "phonopy, phonon dispersion from given force constants (6 atoms): 2 s on 4 vCPUs (AMD EPYC).", "Together these used 9.0 vCPU-hours."]}}